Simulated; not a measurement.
{"formula": "Rb3Ti3O(PO4)3(P2O7)", "space_group": "Pca2_1", "property": "relaxed structure and ground state", "method": {"name": "r²SCAN0", "program": "dft", "in_general": "The crystal is relaxed with density functional theory in a plane-wave PAW code, using r²SCAN0, a hybrid of r²SCAN with a quarter of exact exchange, with spin. DFT starts from a learned potential's guess (PET-MAD or PET-OMat) where that lies near the starting structure, and from the starting structure too where the guess goes far. A few collinear magnetic orders are tried wherever a moment survives, and the relaxation keeps the starting symmetry unless such an order lowers it. All this is at 0 K, for perfectly ordered crystals, without zero-point energy, spin–orbit coupling, a Hubbard U or long-range dispersion forces. Here r²SCAN relaxes each crystal first and searches its magnetic orders. r²SCAN0 then relaxes it again on a coarser k-mesh, and its energy is corrected to the usual mesh by the change that r²SCAN shows between the two. In HSE06, where we tested it, that leaves an error of about 2 meV per atom in an insulator, and up to 20 in a metal. Where both functionals give a crystal no moments and a gap of over 0.15 eV, and r²SCAN shows that the coarser mesh displaces its structure, that is corrected in the same way."}, "values": {"volume_Å3_per_atom": 13.63, "density_g_per_cm3": 3.44, "band_gap_eV": 5.53, "least_direct_gap_eV": 5.58, "magnetic_order": "none"}, "structure": {"cell": {"a": 18.255, "b": 6.276, "c": 14.751}, "sites": [["Rb", "4a", 0.1494, 0.1323, 0], ["Rb", "4a", 0.1534, 0.1297, 0.5533], ["Rb", "4a", 0.1757, 0.1522, 0.2782], ["Ti", "4a", 0.0445, 0.744, 0.1533], ["Ti", "4a", 0.0508, 0.7441, 0.3897], ["Ti", "4a", 0.1473, 0.7525, 0.7805], ["P", "4a", 0.0018, 0.2456, 0.4207], ["P", "4a", 0.0097, 0.7549, 0.6236], ["P", "4a", 0.1024, 0.2547, 0.7772], ["P", "4a", 0.2226, 0.6424, 0.1278], ["P", "4a", 0.2265, 0.6447, 0.4365], ["O", "4a", 0.0169, 0.7586, 0.0202], ["O", "4a", 0.0281, 0.7588, 0.5237], ["O", "4a", 0.0359, 0.4411, 0.1468], ["O", "4a", 0.0394, 0.056, 0.148], ["O", "4a", 0.0477, 0.4411, 0.3977], ["O", "4a", 0.0501, 0.0555, 0.3962], ["O", "4a", 0.054, 0.2523, 0.861], ["O", "4a", 0.059, 0.2509, 0.6896], ["O", "4a", 0.0677, 0.7597, 0.8633], ["O", "4a", 0.0703, 0.7483, 0.27], ["O", "4a", 0.0812, 0.7618, 0.6784], ["O", "4a", 0.1478, 0.7479, 0.118], ["O", "4a", 0.1505, 0.453, 0.7791], ["O", "4a", 0.1542, 0.0641, 0.7799], ["O", "4a", 0.1549, 0.7549, 0.4129], ["O", "4a", 0.2123, 0.7593, 0.886], ["O", "4a", 0.2221, 0.4073, 0.131], ["O", "4a", 0.2273, 0.4099, 0.431], ["O", "4a", 0.2355, 0.7242, 0.5391], ["O", "4a", 0.2347, 0.756, 0.7024]], "relaxed_in": "r²SCAN0", "starting_structure": "a measured one from the Crystallography Open Database", "before_relaxation": {"space_group": "Pca2_1", "cell": {"a": 18.281, "b": 6.293, "c": 14.773}, "sites": [["Rb", "4a", 0.1493, 0.1345, 0], ["Rb", "4a", 0.1544, 0.1315, 0.5541], ["Rb", "4a", 0.1751, 0.1556, 0.2783], ["Ti", "4a", 0.0444, 0.7429, 0.1531], ["Ti", "4a", 0.051, 0.7427, 0.3904], ["Ti", "4a", 0.1474, 0.7527, 0.7808], ["P", "4a", 0.0018, 0.246, 0.4208], ["P", "4a", 0.0098, 0.7555, 0.6241], ["P", "4a", 0.1029, 0.2556, 0.7772], ["P", "4a", 0.2228, 0.645, 0.1281], ["P", "4a", 0.2265, 0.6449, 0.4366], ["O", "4a", 0.0163, 0.7577, 0.0199], ["O", "4a", 0.0284, 0.7577, 0.5237], ["O", "4a", 0.0357, 0.4382, 0.1477], ["O", "4a", 0.0393, 0.0532, 0.1478], ["O", "4a", 0.0494, 0.4421, 0.396], ["O", "4a", 0.0506, 0.0568, 0.396], ["O", "4a", 0.054, 0.2557, 0.8624], ["O", "4a", 0.0594, 0.2524, 0.6902], ["O", "4a", 0.0672, 0.7606, 0.862], ["O", "4a", 0.071, 0.748, 0.269], ["O", "4a", 0.0819, 0.7624, 0.6776], ["O", "4a", 0.1481, 0.7482, 0.1167], ["O", "4a", 0.1518, 0.4552, 0.78], ["O", "4a", 0.1548, 0.0643, 0.7798], ["O", "4a", 0.1546, 0.7575, 0.4126], ["O", "4a", 0.2128, 0.7625, 0.887], ["O", "4a", 0.2221, 0.4075, 0.1323], ["O", "4a", 0.2277, 0.4116, 0.4312], ["O", "4a", 0.2347, 0.7253, 0.5399], ["O", "4a", 0.2357, 0.7586, 0.7039]]}}, "measured": ["The calculation began from the structure of COD 2010096 (Duhlev, Acta Crystallographica Section C, 1994, doi:10.1107/S010827019400079X)."], "notes_on_the_results": {"notes": ["Relaxed Rb₃Ti₃O(PO₄)₃(P₂O₇): space group Pca2_1, 124 atoms in the primitive cell, 13.63 Å³ per atom, 3.44 g/cm³", "Neighbours: Rb1 has 11 O at 2.79 to 3.43 Å [1 more O at 3.57 Å]. Rb2 has 10 O at 2.75 to 3.37 Å [2 more O at 3.54 to 3.58 Å]. Rb3 has 11 O at 2.83 to 3.58 Å [2 more O at 3.68 to 3.69 Å]. Ti1, Ti2 and Ti3 have 6 O at 1.78 to 2.03 Å [TiO₆ octahedron, uneven bonds, angles 84 to 95°]. P1, P2, P3, P4 and P5 have 4 O at 1.48 to 1.60 Å. O1, O2, O4, O6 and O15 have 1 P at 1.51 to 1.53 Å, 1 Ti at 1.93 to 2.03 Å (P–O–Ti 143 to 176°) and 2 Rb at 2.94 to 3.38 Å. O3, O9 and O13 have 1 P at 1.52 to 1.53 Å and 1 Ti at 1.88 to 1.91 Å (P–O–Ti 143 to 173°). O5, O11, O16 and O20 have 1 P at 1.52 to 1.53 Å, 1 Ti at 1.91 to 1.97 Å (P–O–Ti 145 to 160°) and 1 Rb at 3.10 to 3.44 Å. O7, O8 and O12 have 1 P at 1.52 to 1.53 Å, 1 Ti at 1.96 Å (P–O–Ti 137 to 146°) and 1 Rb at 2.75 to 2.98 Å. O10 has 2 Ti at 1.78 and 1.80 Å (153° apart) and 1 Rb at 3.18 Å. O14 has 1 P at 1.53 Å, 1 Ti at 1.96 Å (P–O–Ti 138°) and 3 Rb (1 at 3.15, 1 at 3.28 and 1 at 3.37 Å). O17 and O18 have 1 P at 1.48 Å and 3 Rb at 2.83 to 3.08 Å. O19 has 2 P at 1.60 Å (136° apart) and 2 Rb at 2.96 and 3.36 Å. The shortest Rb–P distance is 3.47 Å, Ti–Ti 3.49 Å, Rb–Rb 3.68 Å and Rb–Ti 3.80 Å.", "Formation energy: −2.829 eV per atom, from bcc Rb (space group Im-3m), ω-Ti (space group P6/mmm; r²SCAN0 puts this form 25 meV per atom lower than hcp Ti), black P (space group Cmce; measured enthalpies usually start from red P or else from white P, which lies higher) and O₂ molecules.", "Magnetism: no moments.", "r²SCAN had relaxed the crystal to 13.88 Å³ per atom.", "Band gap (r²SCAN0): 5.53 eV, indirect, from Γ to the zone-boundary point k = (0, 0.5, 0). The least direct gap is 5.58 eV, at Γ. On this structure r²SCAN's gap is 3.18 eV, from Γ to a point near k = (0, 0.33, 0), and its least direct gap is 3.22 eV. Here k is in the reciprocal axes of the conventional cell."]}, "run_times": {"this_calculation": ["The learned potential PET-MAD, first guess at the structure, which DFT may not use (124 atoms): 45 s on 4 vCPUs (AMD EPYC).", "r²SCAN single point, 4 runs (124 atoms): from 25 s (3 k-points) to 3.0 min (30 k-points) on 16 vCPUs (Intel Xeon), summing to 8.0 min.", "r²SCAN relaxation (124 atoms, 6 k-points, 8 steps): 91 s on 16 vCPUs (Intel Xeon).", "r²SCAN0 relaxation (124 atoms, 3 k-points, 6 steps): 3.5 min on 32 vCPUs (AMD EPYC).", "r²SCAN single point with band energies, 2 runs (124 atoms, 6 k-points): 1.8 min (bands at 24 k-points) and 1.9 min (bands at 11 k-points) on 16 vCPUs.", "r²SCAN0 single point with band energies (124 atoms, 4 k-points, bands at 1 k-point): 3.1 min on 32 vCPUs (AMD EPYC).", "Together these used 7.1 vCPU-hours."]}}